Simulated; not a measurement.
{"formula": "Sb2Te2Se", "space_group": "R3m", "property": "Mössbauer parameters", "of": {"nucleus": "121Sb"}, "method": {"name": "r²SCAN+rVV10", "program": "dft", "known_error": "In our tests its isomer shifts missed 16 measured ones by 0.5 mm/s on average, and its quadrupole couplings missed 83 measured ones of various elements, three of them Sb's, by 10% in the median."}, "notes": ["The parameters are for atoms at rest. Velocities are for the γ ray of 37.13 keV. The coupling is eQVzz, for the ground level's tabulated quadrupole moment Q of −543 mb (Stone, IAEA, INDC(NDS)-0833, 2021). A site's number counts its element's sites in the structure's order.", "The isomer shift is against InSb, from the density at the nucleus by a straight line that is fitted to the measured shifts of 16 sites. In our tests that line put InSb itself at +0.47 mm/s, and not at zero. How well it ranks similar crystals hasn't been tested.", "Spin–orbit coupling is left out, which can move the gradients at and beside Sb and Te. In our tests it moved some heavy elements' by next to nothing, and Bi's in Bi₂Se₃ by over half.", "The remaining notes are on the crystal's structure and ground state.", "The ground state's two gaps alone don't show whether spin–orbit coupling has inverted the bands.", "Without spin–orbit coupling, a narrow gap in r²SCAN+rVV10 of a compound of Sb, Te, Hg or Tl can be too wide as well as too narrow.", "With spin–orbit coupling a gap in r²SCAN+rVV10 is usually too narrow, unless the bands are inverted, so it needn't be nearer the real one than the gap without."], "values": {"sites": {"Sb1": {"isomer_shift_mm_per_s": -6.01, "quadrupole_coupling_mm_per_s": -0.67, "Vzz_1e21_V_per_m2": 1.52, "asymmetry": 0, "Vzz_axis": "along c"}, "Sb2": {"isomer_shift_mm_per_s": -6.78, "quadrupole_coupling_mm_per_s": 0.2, "Vzz_1e21_V_per_m2": -0.46, "asymmetry": 0, "Vzz_axis": "along c"}}, "mean_isomer_shift_mm_per_s": -6.4}, "structure": {"cell": {"a": 4.202, "c": 30.187}, "sites": [["Sb", "3a", 0, 0, 0], ["Sb", "3a", 0, 0, 0.1995], ["Te", "3a", 0, 0, 0.3906], ["Te", "3a", 0, 0, 0.5986], ["Se", "3a", 0, 0, 0.8178]], "relaxed_in": "r²SCAN+rVV10", "starting_structure": "a calculated one from the Alexandria database"}, "ground_state": {"method": "r²SCAN+rVV10", "program": "dft", "energy_above_hull_meV_per_atom": 30, "magnetic_order": "none"}, "notes_on_the_results": {"notes": ["By Löwdin's projections, Sb1's valence shell holds 1.92 s and 2.77 p electrons, of which the p orbital along the axis of Vzz holds 0.91 electrons, and the two across it 0.93 each on average; Sb2's valence shell holds 1.93 s and 2.58 p electrons, of which the p orbital along the axis of Vzz holds 0.86 electrons, and the two across it 0.86 each on average. These counts move charge from anions to cations, so they compare only between sites with like neighbours, and to about 0.03 electron. In our tests an imbalance of under 0.2 electron followed the gradient poorly. In a few test crystals an s electron was worth about −19 mm/s of shift, and a p electron +1.", "The remaining notes are on the crystal's structure and ground state.", "The crystal lies 30 meV per atom above another structure of this formula, a measured one (COD 9007591) in space group R-3m."]}, "run_times": {"this_property": ["r²SCAN+rVV10 single point with electric field gradients (5 atoms, 338 k-points): 16 s on 4 vCPUs (AMD EPYC).", "r²SCAN+rVV10 single point (5 atoms, 338 k-points): 20 s on 4 vCPUs (AMD EPYC).", "Together these used 2.4 vCPU-minutes."]}}